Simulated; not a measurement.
{"step": "Sc(Cp)* → Sc(cyclo[CCHCHCHCH])* + H*", "covered_by": "Al*, 16 in the cell, or 13.8 a nm²", "abbreviations": {"Cp": "cyclopentadienyl, C5H5"}, "face": "Al₃Sc(111)", "about": "Part of a network of reactions for the thermal atomic layer deposition of Al3Sc on itself. The slab was cut from the crystal at rev-vdW-DF2's lattice (a = 4.094 Å), and is 7.3 Å thick, with its lowest 50% of atoms held and Al and Sc outermost. In rev-vdW-DF2 it had the lowest surface energy of 9 endings of 5 low-index faces that aren't polar, each in its smallest cell, at chemical potentials midway between those of the film's equilibria with its two neighbouring solids. In rev-vdW-DF2's tests of this slab with Cl, CO and an adatom, a finer k-mesh than the energies' moved an energy of adsorption by up to 0.03 eV (2.3%), a wider cell (where the site was the same) by 0.04 eV (2.8%), and more held layers by 0.11 eV (7.6%), where the percentages are of those energies' mean size.", "method": "Plane-wave PAW DFT in our DFT code. rev-vdW-DF2 made the structures and vibrations, from starts that learned potentials proposed, and r²SCAN+rVV10, optB88-vdW and RPBE are single points on those structures. optB88-vdW is close kin to rev-vdW-DF2, so their agreement shows little. RPBE has no dispersion, so it binds large fragments too weakly, to the slab and to each other. A star marks what is adsorbed. Energies are electronic, with no zero-point energy unless they say so. PET-MAD ran with D3 dispersion. The slab is Al48Sc16, with its lowest 32 atoms held, in a cell of 1.16 nm² by 27.5 Å, with a dipole correction. Its k-mesh is 2×2 shifted for structures and 3×3 shifted for energies, which are extrapolated from a Gaussian smearing of 0.2 eV. Each energy had a search for lower electronic states. rev-vdW-DF2's also tested for a magnet, and the other methods have spin only where it found one. In a bond or a structure the slab's atoms are marked (s) and the layer's (l), and z is from the slab's highest atom under the layer alone. Atoms count as bonded within 1.22 times the sum of their covalent radii plus 0.1 Å, and hollows of different stacking aren't told apart. Wavenumbers are with the slab held still, so by the reduced mass the stretch of a bond to one of its atoms is too low, by up to about half where that atom is much the lighter. The layer is held still too, so the stretch of a heavy atom's bond to one of its light atoms can be several times too low. The layer serves as the surface. Its atoms stay near their places in the lowest arrangement found in which all touch the slab, and none of the slab's moves by over about 1.8 Å. Each energy is taken against that layer alone. Whatever the equation names is added to the whole layer. Whether such a layer would form, or last at a process's temperature, isn't tested here. Each reactant and product is at its lowest found, in a cell of its own with the whole layer.", "the_layer_alone_in_rev-vdW-DF2": {"copies_by_their_bonds": {"Al to 2 Al and 1 Sc": 12, "Al to 3 Al": 4}, "contacts_of_bonding_length_between_copies": {"Al–Al": 48}}, "search": "The learned potential PET-MAD began 18 scans and 40 guesses with the bonds half made, and refined the lowest. DFT tried 3 of its lowest paths, and a lower one may exist. Moves between sites are taken to be faster than the step.", "known_errors": ["Against 15 barriers of small molecules on Ru, Rh, Ir and NiAl, derived from measurements (three are those of functionals that match molecular beams, one of them RPBE), the mean absolute error was 0.41 eV (46% of the mean size) in rev-vdW-DF2, 0.50 (55%) in r²SCAN+rVV10, 0.35 (39%) in optB88-vdW and 0.16 (18%) in RPBE. On average rev-vdW-DF2 put the 7 from the gas 0.56 eV (77%) too low, the 5 splittings on the surface 0.29 eV (31%) too low and the 3 recombinations 0.28 eV (22%) too high. In rev-vdW-DF2, 29 differences between them of over 0.2 eV (0.87 on average) were 58% off, and 86% had the right sign. So rev-vdW-DF2 missed our pass mark (0.2 eV and 25%, with differences under 50% off and 85% right in sign). RPBE met it. Trends between faces are barely tested. No measured case had a halogen, a precursor or a large ligand, or was on Mo or a silicide.", "In all 26 whole reactions that were checked against tabulated enthalpies (of metal halides, carbonyls and RuO₄), all four methods put the way from the gaseous precursor to the film too far uphill, by a mean 1.6 to 1.9 eV a molecule (47% to 57% of the mean size). Their spread doesn't show this error, and how it's shared among the steps is unknown.", "That check is of clean faces. Among spectators only two values were checked, water's binding among O on Ru and CO's barrier to burning among O on Rh (with 0.44 of a layer, against the measured 0.5), and the mean absolute error was 0.18 eV (20% of the mean size) in rev-vdW-DF2, 0.33 (37%) in r²SCAN+rVV10, 0.18 (21%) in optB88-vdW and 0.27 (30%) in RPBE. These are too few for a pass.", "A lower arrangement may exist. A fragment that is no step's reactant has seldom had such a start.", "Of 161 random states and tops on covered faces, a search twice as long from another seed found one lower by over 0.1 eV for 29 (18%), by 1.12 eV at most, and only a higher one for 25. It found one for 1 of the 2 that had none.", "In 14 random cases with no spin in the narrower cells, VASP's r²SCAN+rVV10 gave the saddles' heights over their two ends within 0.008 eV of this program's on average (1.0% of their mean size), and 0.04 eV at worst."], "outcome": "The top is a saddle that was converged on DFT's forces, with a negative curvature along its mode. DFT relaxations from its two sides gave the structures before and after it. Those could stop at 0.05 eV/Å, so either may be a shelf and no true minimum.", "top_above_the_reactants_eV": {"covered": {"rev-vdW-DF2": 1.63, "r²SCAN+rVV10": 1.71, "optB88-vdW": 1.69, "RPBE": 1.98, "range": "0.35 eV, 20% of their mean size (0.08 eV without RPBE)"}, "clean": {"rev-vdW-DF2": 1.15, "r²SCAN+rVV10": 1.26, "optB88-vdW": 1.18, "RPBE": 1.38}}, "top_above_the_products_eV": {"covered": {"rev-vdW-DF2": 1.19, "r²SCAN+rVV10": 1.16, "optB88-vdW": 1.32, "RPBE": 1.33, "range": "0.17 eV, 14% of their mean size (0.16 eV without RPBE)"}, "clean": {"rev-vdW-DF2": 1.03, "r²SCAN+rVV10": 1.12, "optB88-vdW": 1.04, "RPBE": 0.86}}, "reaction_energy_eV": {"covered": {"rev-vdW-DF2": 0.44, "r²SCAN+rVV10": 0.55, "optB88-vdW": 0.37, "RPBE": 0.66, "range": "0.29 eV, 57% of their mean size (0.18 eV without RPBE)", "signs": "agree"}, "clean": {"rev-vdW-DF2": 0.12, "r²SCAN+rVV10": 0.14, "optB88-vdW": 0.14, "RPBE": 0.51}}, "rise_of_the_top_from_the_clean_face_eV": {"rev-vdW-DF2": 0.76, "r²SCAN+rVV10": 0.83, "optB88-vdW": 0.75, "RPBE": 0.81, "range": "0.08 eV, 10% of their mean size (0.08 eV without RPBE)", "signs": "agree"}, "rates": {"about": "By transition-state theory, at kT/h over the highest in free energy of the top and the two sides, with no tunnelling, diffusion or count of equivalent paths. Where two fragments meet, a constant is per site, and is to be multiplied by both coverages. The adsorbate's atoms vibrate harmonically on a rigid slab, with imaginary modes and those under 50 cm⁻¹ raised to that, which understates the entropy of what is loosely bound. They leave out the layer's own vibrations and the entropy of its arrangements.", "°C": [200, 300, 400], "forward": {"rev-vdW-DF2_zero_point_change_to_the_top_eV": -0.23, "rev-vdW-DF2_prefactor_over_the_top_at_300_°C_per_s": "1.1e+12", "log10_rate_constant_per_s": {"rev-vdW-DF2": [-3.0, -0.3, 1.6], "r²SCAN+rVV10": [-3.8, -1.0, 1.0], "optB88-vdW": [-3.6, -0.8, 1.2], "RPBE": [-6.8, -3.4, -1.1], "range": [3.8, 3.1, 2.7], "range_without_RPBE": [0.8, 0.7, 0.6]}}, "backward": {"rev-vdW-DF2_zero_point_change_to_the_top_eV": -0.05, "rev-vdW-DF2_prefactor_over_the_top_at_300_°C_per_s": "9.1e+12", "log10_rate_constant_per_s": {"rev-vdW-DF2": [0.7, 2.9, 4.4], "r²SCAN+rVV10": [1.1, 3.2, 4.7], "optB88-vdW": [-0.6, 1.8, 3.5], "RPBE": [-0.7, 1.7, 3.4], "range": [1.8, 1.5, 1.3], "range_without_RPBE": [1.7, 1.4, 1.2]}}}, "in_rev-vdW-DF2": {"apart": {"Sc(Cp)*": "Sc to 4 Al", "Sc(cyclo[CCHCHCHCH])*": "Sc to 4 Al; C to 1 Al", "H*": "H to 3 Al"}, "along_the_path": {"before": {"eV_against_the_top_on_the_structures_mesh": -1.49, "parting_C4–H5_Å": 1.09, "bonded": "Sc to 4 Al"}, "top": {"eV_against_the_top_on_the_structures_mesh": 0.0, "parting_C4–H5_Å": 1.59, "bonded": "Sc to 4 Al; C to 1 Al; H to 1 Al"}, "after": {"eV_against_the_top_on_the_structures_mesh": -0.84, "parting_C4–H5_Å": 3.0, "bonded": "Sc to 4 Al; C to 1 Al; H to 2 Al"}}, "at_the_top": {"bonds_to_the_slab_Å": {"Sc1–Al(l)": [2.8, 2.85, 3.04, 3.16], "C4–Al(l)": [2.1], "H5–Al(l)": [1.92]}, "own_bonds_Å": {"Sc1–C2": 2.42, "Sc1–C4": 2.37, "C2–C4": 1.45, "Sc1–C6": 2.39, "C4–C6": 1.45, "Sc1–C8": 2.48, "C6–C8": 1.42, "Sc1–C10": 2.49, "C2–C10": 1.42, "C8–C10": 1.42}, "bader_charge_e": -0.18, "bader_charges_e": {"Sc1": 1.38, "C2": -0.17, "C4": -0.67, "C6": -0.18, "C8": -0.16, "C10": -0.17}, "work_function_eV": {"the_layer_alone": 4.29, "with_it": 3.64}, "wavenumbers_cm-1": "1266i 63 80 105 164 173 190 282 305 370 570 581 628 743 757 803 814 831 853 872 990 1025 1043 1095 1154 1267 1335 1384 1394 3081 3093 3111 3124", "structure_Å": "Sc1 0.00 0.00 4.47; C2 1.03 -2.01 5.32; H3 2.08 -2.19 5.07; C4 -0.09 -2.36 4.47; H5 -0.35 -3.80 3.84; C6 -1.25 -1.90 5.20; H7 -2.29 -2.02 4.88; C8 -0.85 -1.29 6.41; H9 -1.51 -0.86 7.16; C10 0.57 -1.34 6.48; H11 1.19 -0.97 7.29; Al(l) 0.27 2.49 2.53; Al(l) 1.88 0.12 2.33; Al(l) 0.24 -2.22 2.41; Al(l) -1.46 0.13 2.08; Al(l) -1.11 -4.95 2.51"}}, "doubts": ["Some of these results are doubtful; see the notes after them."], "notes_on_the_results": {"doubts": ["Sc(cyclo[CCHCHCHCH])* moves an atom of the slab or the layer by 0.88 Å, so it doesn't simply lie on the face as that was cut."]}, "run_times": ["a search for a fragment's layers with the learned potential PET-MAD (84 atoms): 1,716 s on 16 vCPUs (AMD EPYC).", "anneals by molecular dynamics, and relaxations with a learned potential, and not DFT (80 atoms): 52 s on one shared H100.", "relaxations with a learned potential, and not DFT (80 atoms): 1 s on one shared H100.", "rev-vdW-DF2 relaxation of a slab in our DFT code, 4 runs (80 atoms): 39 to 113 s each on 16 vCPUs (AMD EPYC, Intel Xeon).", "rev-vdW-DF2 single point on a slab in our DFT code, with a search for lower electronic states, 4 runs (80 to 91 atoms): 17 to 295 s each on 16 vCPUs (AMD EPYC, Intel Xeon).", "a search for a fragment's poses with the learned potential PET-MAD (91 atoms): 825 s on 16 vCPUs (AMD EPYC).", "a search for a step's saddles with the learned potential PET-MAD (91 atoms): 1,467 s on 16 vCPUs (AMD EPYC).", "rev-vdW-DF2 search for a saddle and its ends in our DFT code, with the learned potential PET-MAD choosing the steps (91 atoms): 2,522 s on 16 vCPUs (Intel Xeon).", "r²SCAN+rVV10 single point on a slab in our DFT code, with a search for lower electronic states, 2 runs (80 to 91 atoms): 74 to 192 s each on 16 vCPUs (AMD EPYC, Intel Xeon).", "optB88-vdW single point on a slab in our DFT code, with a search for lower electronic states, 2 runs (80 to 91 atoms): 37 to 52 s each on 16 vCPUs (AMD EPYC, Intel Xeon).", "RPBE single point on a slab in our DFT code, with a search for lower electronic states, 2 runs (80 to 91 atoms): 24 to 34 s each on 16 vCPUs (AMD EPYC, Intel Xeon).", "rev-vdW-DF2 force constants of an adsorbate by finite differences in our DFT code, 2 runs (91 atoms): 433 to 1,043 s each on 16 vCPUs (Intel Xeon)."]}